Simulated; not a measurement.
{"material": "amorphous SiO₂/largely crystalline HfO₂ with an oxide layer of 75% Ge and 25% Po", "family": "dipole layers between amorphous silica and largely crystalline hafnia", "design": {"dopant": "Po", "codopant": "Ge", "share": 75}, "added_cations_1e14_per_cm2": {"Ge": 5.44, "Po": 1.81}, "method": "Learned potentials made this structure. NEP89 quenched the two films, and PET-MAD relaxed them, and then, with every mass set to 25 u, melted the middle of the stack at 5000 K, held it at 3200 K for 4.5 ps, cooled it to 1400 K in 9 ps and then to 100 K, and relaxed it. r²SCAN at 500 eV (PAW, Γ point, dipole correction) then relaxed it for up to 12 steps, towards 0.12 eV/Å. Atoms tagged 0 stayed where the potentials put them, and those tagged 2 moved as one body. The undoped stacks' and crystalline oxides' values were calculated beforehand in the DFT code, with the same PAW files. A threshold shift is the vacuum step of a blank, which is the same stack with a layer of HfO₂, less this stack's.", "check_against_measurements": "This method missed its check: for six elements, differences between mean shifts were 0.32 V off, where 0.25 was allowed and predicting no change gives 0.44. That supports a large change's direction, and not its size. The other quantities are unchecked. No measured shift was compared for Ge. No measured shift was compared for Po.", "limits": "There is no silicon channel, gate metal or fixed charge, and the layer was put at the interface by hand. The potentials have no explicit long-range electrostatics. PET-MAD's energies favour large dipoles more than r²SCAN's do, so it probably exaggerates differences between layers. The slab's free faces can set its gap. The melt's height is fixed by an assumed volume for each oxide, which the added thickness mostly repeats.", "note": "This is one small glass. Its step scatters from glass to glass by 0.6 to 1.2 V, depending on the layer, so only the mean of many is a prediction. A state's shares are as the DFT code divides it among the atoms, and another division would give other shares.", "zero_of_the_shifts": "The blank only adds HfO₂ to HfO₂, which should shift nothing, yet its vacuum step lies 0.26 ± 0.05 V from that of the stack with no layer, for an unknown cause. So the zero of these shifts is unsure by about that much, and those from the blank were mostly more negative than the measured ones.", "threshold_shift_of_all_cells_V": {"mean": -0.609, "standard_error": 0.074, "cells": 126, "mean_from_the_stack_with_no_layer": -0.348}, "r2SCAN": {"vacuum_step_hafnia_less_silica_eV": -0.796, "slab_gap_eV": 3.126, "highest_filled_state_shares": {"O": 0.95, "Si": 0.0, "Hf": 0.05, "Ge": 0.0, "Po": 0.0}, "lowest_empty_state_shares": {"O": 0.47, "Si": 0.03, "Hf": 0.02, "Ge": 0.02, "Po": 0.46}, "threshold_shift_V": -0.748, "largest_force_left_eV_per_angstrom": 0.076, "dopants": {"Ge": {"effective_coordination_number": 4.1, "oxygen_bond_angstrom": 1.758, "share_of_its_oxygens_on_Si": 0.78, "share_of_its_oxygens_on_Hf": 0.22}, "Po": {"effective_coordination_number": 3.52, "oxygen_bond_angstrom": 2.043, "share_of_its_oxygens_on_Si": 0.57, "share_of_its_oxygens_on_Hf": 0.14}}, "Si_O_Si_bridges": 36, "oxygens_on_one_Si": 24, "O_O_bonds": 0}, "structure_from_the_learned_potentials": {"cell_angstrom": [10.5, 10.5, 29.0], "elements": "O Si Si Si O O O Si O O O O O O O Si O O Si Si O O Si O O Si O O Si O Si O Si O Si O O O Si O O O O O Si Si O O O Si O O O O Si O O Si O O O O O Si O Si O Si Si Si O O O O O Hf O Hf O O Hf Hf Hf Hf Hf O O O Hf O O O O Hf O Hf O O O O O O O O O O O O O Hf O Hf Hf O Hf Hf O O O O Hf Hf O O O Hf O O Hf O Hf Hf Hf O O O Hf O O O O Hf O O O Ge Ge O Po O Ge O O O Po O O Ge Ge O O Ge O O O O O O", "tags": "111010100110101011000100100011101000011111101111011010101000010100111010111121111111212121222221221212221222122122211111211122211122221122122121111111111111111111111111", "positions_angstrom": [[1.723, 1.904, 16.519], [6.261, 9.572, 10.227], [3.098, 2.688, 16.588], [6.634, 8.382, 7.314], [3.384, 2.039, 11.162], [3.826, 2.789, 8.629], [7.723, 9.758, 10.915], [9.465, 2.589, 8.081], [0.504, 2.255, 7.618], [7.616, 7.475, 12.626], [0.595, 8.77, 10.301], [0.215, 10.23, 7.575], [5.275, 8.467, 10.835], [9.564, 5.928, 5.894], [5.297, 0.366, 10.634], [0.152, 10.073, 5.94], [10.063, 3.283, 12.318], [5.475, 3.447, 10.641], [8.408, 1.641, 5.645], [4.251, 2.934, 7.089], [5.741, 6.997, 7.316], [2.809, 10.04, 11.653], [5.97, 5.375, 7.236], [7.142, 5.053, 6.173], [7.563, 5.09, 11.183], [5.689, 0.572, 5.907], [8.088, 7.968, 6.77], [10.138, 7.206, 8.205], [9.583, 2.043, 11.361], [3.172, 4.132, 15.867], [6.246, 4.816, 10.275], [8.391, 1.663, 7.28], [3.927, 3.184, 10.182], [6.766, 9.087, 8.756], [2.854, 0.858, 5.952], [1.548, 0.157, 5.28], [4.211, 0.313, 5.237], [1.438, 0.94, 9.734], [10.412, 7.381, 9.78], [3.228, 6.347, 14.522], [5.22, 5.992, 10.594], [4.437, 1.794, 16.256], [1.565, 4.954, 12.7], [4.683, 4.481, 6.79], [8.39, 6.394, 11.76], [4.685, 7.163, 11.527], [4.92, 8.898, 14.772], [9.418, 2.386, 9.752], [3.076, 2.492, 6.027], [4.137, 5.362, 15.483], [9.545, 5.799, 12.722], [6.43, 4.784, 8.672], [4.309, 0.935, 13.263], [9.149, 4.119, 7.685], [0.918, 8.574, 16.405], [2.651, 0.53, 7.563], [0.824, 6.114, 10.185], [9.586, 7.378, 6.671], [9.504, 0.503, 5.246], [8.792, 3.213, 5.246], [6.974, 1.133, 5.056], [2.981, 4.469, 10.325], [6.045, 9.573, 6.401], [4.032, 0.658, 11.668], [5.433, 1.809, 6.943], [8.686, 4.574, 6.191], [0.028, 0.756, 11.76], [7.942, 10.472, 12.346], [0.054, 4.613, 13.129], [1.196, 0.878, 8.196], [8.15, 1.543, 11.978], [10.424, 8.464, 5.774], [9.983, 2.039, 18.363], [3.142, 5.38, 18.395], [1.445, 2.497, 20.071], [8.125, 6.574, 18.393], [10.121, 1.219, 22.129], [3.136, 3.998, 19.876], [4.884, 7.866, 20.279], [10.034, 7.378, 18.524], [4.887, 1.286, 18.706], [10.123, 3.666, 19.721], [10.112, 9.011, 19.759], [6.668, 9.266, 19.729], [6.621, 4.998, 23.517], [4.892, 5.101, 20.163], [4.873, 8.95, 23.882], [6.391, 0.081, 18.07], [4.873, 7.582, 22.411], [8.552, 5.049, 19.635], [3.117, 3.747, 21.931], [6.621, 6.466, 22.123], [10.125, 3.747, 21.934], [10.121, 4.996, 23.52], [3.119, 1.218, 22.126], [8.11, 1.301, 17.867], [4.868, 3.7, 23.882], [1.374, 8.946, 23.883], [8.366, 2.648, 20.314], [10.12, 6.466, 22.127], [6.534, 2.548, 18.401], [1.373, 3.7, 23.894], [1.37, 0.889, 23.944], [8.371, 0.893, 23.943], [4.487, 6.657, 16.516], [8.368, 6.144, 23.941], [6.628, 3.745, 21.934], [4.872, 0.891, 23.936], [4.82, 2.579, 20.309], [4.872, 2.332, 22.41], [6.629, 8.995, 21.928], [1.32, 1.106, 18.397], [1.37, 7.581, 22.409], [1.37, 6.143, 23.941], [8.372, 7.583, 22.409], [1.457, 6.465, 18.747], [8.125, 2.979, 16.472], [6.554, 2.414, 14.083], [6.459, 5.341, 18.241], [1.381, 7.802, 20.316], [10.121, 10.243, 23.514], [3.1, 9.272, 19.842], [3.174, 0.209, 18.363], [0.34, 4.733, 17.824], [3.123, 6.467, 22.127], [6.624, 10.246, 23.513], [10.123, 8.996, 21.927], [9.036, 9.973, 13.417], [6.677, 3.963, 19.803], [8.277, 7.871, 20.266], [1.37, 2.334, 22.418], [8.373, 2.336, 22.416], [3.12, 10.243, 23.513], [8.376, 3.701, 23.893], [1.219, 10.297, 20.0], [8.457, 0.268, 16.16], [3.12, 4.995, 23.518], [6.625, 1.217, 22.124], [4.927, 10.357, 20.143], [4.873, 6.143, 23.944], [8.375, 8.95, 23.884], [4.826, 6.569, 18.698], [3.12, 8.995, 21.926], [3.062, 7.863, 18.424], [10.492, 4.534, 14.781], [6.401, 8.206, 13.729], [10.378, 5.464, 16.301], [1.284, 5.024, 20.146], [5.584, 0.762, 14.82], [8.566, 10.272, 19.31], [8.771, 9.458, 15.079], [10.253, 8.607, 15.308], [8.982, 7.18, 10.489], [7.435, 8.314, 15.155], [7.494, 4.012, 14.951], [0.597, 9.61, 17.626], [8.703, 5.932, 16.463], [1.217, 10.252, 10.964], [2.13, 5.662, 11.211], [6.534, 9.986, 13.114], [5.587, 4.836, 15.049], [3.669, 7.852, 15.362], [5.195, 7.11, 13.053], [3.071, 7.089, 11.517], [2.379, 8.931, 15.756], [3.383, 2.808, 18.206], [1.073, 6.871, 16.564], [6.547, 7.866, 18.291]]}, "structure_after_r2SCAN": {"cell_angstrom": [10.5, 10.5, 29.0], "elements": "O Si Si Si O O O Si O O O O O O O Si O O Si Si O O Si O O Si O O Si O Si O Si O Si O O O Si O O O O O Si Si O O O Si O O O O Si O O Si O O O O O Si O Si O Si Si Si O O O O O Hf O Hf O O Hf Hf Hf Hf Hf O O O Hf O O O O Hf O Hf O O O O O O O O O O O O O Hf O Hf Hf O Hf Hf O O O O Hf Hf O O O Hf O O Hf O Hf Hf Hf O O O Hf O O O O Hf O O O Ge Ge O Po O Ge O O O Po O O Ge Ge O O Ge O O O O O O", "tags": "111010100110101011000100100011101000011111101111011010101000010100111010111121111111212121222221221212221222122122211111211122211122221122122121111111111111111111111111", "positions_angstrom": [[1.39, 1.294, 16.343], [6.201, 9.436, 10.251], [2.717, 2.146, 16.49], [6.634, 8.382, 7.314], [3.358, 1.911, 11.163], [3.826, 2.789, 8.629], [7.628, 9.622, 10.998], [9.465, 2.589, 8.081], [0.504, 2.255, 7.618], [7.684, 7.436, 12.668], [0.538, 8.656, 10.294], [0.215, 10.23, 7.575], [5.247, 8.28, 10.836], [9.564, 5.928, 5.894], [5.195, 0.191, 10.654], [0.152, 10.073, 5.94], [9.916, 3.082, 12.254], [5.411, 3.373, 10.649], [8.408, 1.641, 5.645], [4.251, 2.934, 7.089], [5.741, 6.997, 7.316], [2.68, 9.917, 11.606], [5.97, 5.375, 7.236], [7.142, 5.053, 6.173], [7.365, 5.088, 11.217], [5.689, 0.572, 5.907], [8.088, 7.968, 6.77], [10.138, 7.206, 8.205], [9.401, 1.871, 11.309], [2.827, 3.617, 15.807], [6.124, 4.76, 10.245], [8.391, 1.663, 7.28], [3.863, 3.088, 10.205], [6.766, 9.087, 8.756], [2.854, 0.858, 5.952], [1.548, 0.157, 5.28], [4.211, 0.313, 5.237], [1.377, 0.897, 9.745], [10.363, 7.275, 9.785], [3.188, 5.78, 14.333], [4.975, 5.861, 10.392], [4.119, 1.322, 16.234], [1.389, 4.764, 12.704], [4.683, 4.481, 6.79], [8.321, 6.296, 11.761], [4.6, 6.966, 11.474], [4.69, 8.397, 14.635], [9.32, 2.303, 9.72], [3.076, 2.492, 6.027], [3.9, 4.771, 15.427], [9.42, 5.602, 12.707], [6.43, 4.784, 8.672], [4.147, 0.707, 13.28], [9.149, 4.119, 7.685], [0.702, 8.087, 16.263], [2.651, 0.53, 7.563], [0.782, 6.014, 10.189], [9.586, 7.378, 6.671], [9.504, 0.503, 5.246], [8.792, 3.213, 5.246], [6.974, 1.133, 5.056], [2.833, 4.296, 10.398], [6.045, 9.573, 6.401], [3.922, 0.498, 11.669], [5.433, 1.809, 6.943], [8.686, 4.574, 6.191], [-0.197, 0.545, 11.671], [7.754, 10.37, 12.432], [-0.118, 4.379, 13.093], [1.196, 0.878, 8.196], [7.957, 1.421, 11.944], [10.424, 8.464, 5.774], [9.751, 1.527, 18.348], [2.807, 4.805, 18.326], [1.117, 1.938, 20.069], [7.791, 6.04, 18.375], [9.761, 0.612, 22.053], [2.769, 3.426, 19.818], [4.528, 7.288, 20.212], [9.703, 6.846, 18.453], [4.529, 0.716, 18.642], [9.813, 3.132, 19.663], [9.792, 8.461, 19.711], [6.325, 8.706, 19.678], [6.261, 4.391, 23.441], [4.542, 4.53, 20.096], [4.512, 8.343, 23.806], [6.098, -0.426, 18.069], [4.512, 6.975, 22.335], [8.21, 4.474, 19.589], [2.756, 3.14, 21.855], [6.261, 5.858, 22.047], [9.764, 3.14, 21.858], [9.76, 4.389, 23.444], [2.759, 0.611, 22.05], [7.808, 0.869, 18.054], [4.508, 3.093, 23.806], [1.013, 8.339, 23.807], [7.981, 2.015, 20.135], [9.76, 5.859, 22.051], [6.103, 2.053, 18.297], [1.013, 3.092, 23.818], [1.01, 0.282, 23.868], [8.011, 0.286, 23.867], [4.207, 6.095, 16.445], [8.007, 5.537, 23.865], [6.268, 3.138, 21.858], [4.512, 0.284, 23.86], [4.429, 2.002, 20.226], [4.511, 1.725, 22.334], [6.268, 8.388, 21.852], [1.055, 0.581, 18.308], [1.01, 6.974, 22.332], [1.01, 5.536, 23.865], [8.011, 6.976, 22.333], [1.132, 5.924, 18.662], [7.955, 2.626, 16.67], [6.58, 1.725, 14.318], [6.135, 4.806, 18.189], [1.045, 7.237, 20.239], [9.761, 9.636, 23.438], [2.76, 8.694, 19.772], [2.866, -0.4, 18.27], [0.004, 4.24, 17.736], [2.762, 5.86, 22.051], [6.263, 9.639, 23.437], [9.763, 8.388, 21.851], [8.819, 10.016, 13.577], [6.311, 3.419, 19.728], [7.922, 7.277, 20.187], [1.01, 1.727, 22.342], [8.013, 1.729, 22.34], [2.76, 9.636, 23.437], [8.016, 3.094, 23.816], [0.885, 9.747, 19.9], [8.321, -0.129, 16.368], [2.76, 4.388, 23.442], [6.264, 0.61, 22.047], [4.575, 9.784, 20.082], [4.512, 5.536, 23.868], [8.014, 8.342, 23.808], [4.486, 6.0, 18.64], [2.76, 8.388, 21.85], [2.735, 7.296, 18.342], [10.225, 4.157, 14.717], [6.309, 7.926, 13.683], [10.047, 5.029, 16.249], [0.934, 4.477, 20.065], [5.29, 0.264, 14.868], [8.234, 9.72, 19.364], [8.623, 9.226, 15.136], [10.058, 8.249, 15.143], [8.928, 7.037, 10.47], [7.217, 8.146, 15.183], [7.289, 3.474, 15.078], [0.376, 9.064, 17.511], [8.366, 5.478, 16.387], [1.097, 10.158, 10.92], [2.022, 5.519, 11.274], [6.342, 9.728, 13.127], [5.316, 4.09, 15.133], [3.496, 7.284, 15.228], [5.291, 6.688, 12.91], [2.986, 6.933, 11.625], [2.185, 8.34, 15.61], [2.855, 2.184, 18.145], [0.757, 6.392, 16.458], [6.204, 7.326, 18.227]]}, "run_times": ["melt and quench of 2 cells with the learned potential PET-MAD, 64 runs (168 atoms): 3,401 to 5,595 s each on 4 vCPUs (AMD EPYC, Intel Xeon).", "r²SCAN relaxation, 128 runs (168 atoms): 415 to 2,333 s each on 16 vCPUs (AMD EPYC, Intel Xeon).", "HSE06 single point, 4 runs (168 atoms): 967 to 1,011 s each on 16 vCPUs (AMD EPYC)."]}